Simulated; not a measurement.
{"formula": "C11H14N2OS", "space_group": "P-1", "property": "orbital make-up of the electronic states", "method": {"name": "r²SCAN+rVV10, with Löwdin's projections of the states", "program": "our DFT code", "known_error": "In our tests on 61 crystals, our DFT code and VASP agreed within 0.05 eV on a centre and 1 point on a share nine times in ten, but another choice of orbitals often changes a share by 10 to 60% of itself, and typically moves a centre by 0.1 eV, or by 0.3 for an early metal's d and 0.7 for a metal's p."}, "notes": ["Our DFT code projects the states on free atoms' orbitals, made orthogonal by Löwdin's method, and our own script averages over energy, so counts and shares are approximate.", "A shell's centre is the mean energy of the middle 80% of its filled states, over all its element's atoms, and its marks are the means around their 10% and 90% points. Its count includes its share of the bonds, so a formally empty shell has one too.", "Energies are from the valence-band top, and states are counted down to −12 eV. A shell may have gaps between its marks, so its centre is a mean and needn't be a level. Weight in a distant band can pull a mark far out, and the centre too.", "The shares of the highest filled and the lowest empty state are means over any states that are degenerate with them. Those within 0.3 eV can differ, since a flatter band nearby can outweigh that state.", "The rest of the states lies in shells that aren't named, such as most elements' outer s, or in no orbital, as between the atoms.", "The remaining notes are on the crystal's structure and ground state.", "In a crystal of molecules, the gap in r²SCAN+rVV10 was typically 35 to 45% narrower than by G₀W₀ in our tests."], "caution": "Some of these results are doubtful; see the notes after them.", "values": {"filled_shells": {"C 2p": {"electrons_per_atom": 2.8, "centre_eV": -4.77, "lower_mark_eV": -8.7, "upper_mark_eV": -1.2}, "H 1s": {"electrons_per_atom": 0.6, "centre_eV": -5.4, "lower_mark_eV": -9.6, "upper_mark_eV": -2.9}, "O 2p": {"electrons_per_atom": 4.6, "centre_eV": -3.73, "lower_mark_eV": -7.4, "upper_mark_eV": -1.3}, "N 2p": {"electrons_per_atom": 3.6, "centre_eV": -6.1, "lower_mark_eV": -10.5, "upper_mark_eV": -1.3}, "S 3p": {"electrons_per_atom": 4.4, "centre_eV": -1.19, "lower_mark_eV": -4.8, "upper_mark_eV": -0.1}}, "shares_within_0.3_eV_of_the_valence_band_top_percent": {"S 3p": 56, "C 2p": 34, "O 2p": 3, "N 2p": 3, "H 1s": 2, "the rest": 2}, "shares_within_0.3_eV_of_the_conduction_band_bottom_percent": {"C 2p": 52, "O 2p": 14, "S 3p": 12, "N 2p": 12, "H 1s": 5, "the rest": 5}, "shares_of_the_highest_filled_state_percent": {"S 3p": 75, "C 2p": 18, "N 2p": 3, "O 2p": 2, "H 1s": 1, "the rest": 2}, "shares_of_the_lowest_empty_state_percent": {"C 2p": 52, "O 2p": 15, "N 2p": 12, "S 3p": 11, "H 1s": 5, "the rest": 5}}, "structure": {"cell": {"a": 7.677, "b": 7.864, "c": 9.81, "alpha": 86.91, "beta": 77.47, "gamma": 65.31}, "sites": [["C", "2i", -0.0256, 0.2501, 0.429], ["C", "2i", 0.1123, 0.0642, 0.3573], ["C", "2i", 0.1382, 0.7453, 0.0055], ["C", "2i", 0.1514, 0.5732, 0.0562], ["C", "2i", 0.2639, 0.7536, 0.8827], ["C", "2i", 0.2901, 0.4064, 0.9858], ["C", "2i", 0.3024, 0.2224, 0.0424], ["C", "2i", 0.4048, 0.5901, 0.8095], ["C", "2i", 0.4152, 0.4181, 0.8624], ["C", "2i", 0.4599, 0.3997, 0.3226], ["C", "2i", 0.4659, 0.8462, 0.3041], ["H", "2i", -0.0215, 0.7174, 0.4825], ["H", "2i", 0.0288, 0.8723, 0.0625], ["H", "2i", -0.037, 0.3593, 0.3528], ["H", "2i", 0.0488, 0.5683, 0.1501], ["H", "2i", 0.1712, 0.7481, 0.5378], ["H", "2i", 0.1722, 0.2431, 0.1231], ["H", "2i", 0.2518, 0.8874, 0.8401], ["H", "2i", 0.3112, 0.1279, 0.9612], ["H", "2i", 0.2929, 0.7914, 0.2038], ["H", "2i", 0.3324, 0.0671, 0.4456], ["H", "2i", 0.3095, 0.4459, 0.3079], ["H", "2i", 0.4323, 0.1531, 0.0873], ["H", "2i", 0.4532, 0.4896, 0.4064], ["H", "2i", 0.4913, 0.7436, 0.6425], ["O", "2i", 0.0591, 0.978, 0.2874], ["N", "2i", 0.304, 1.0002, 0.372], ["N", "2i", 0.436, 0.7492, 0.2114], ["S", "2i", 0.3137, 0.2029, 0.6609]], "relaxed_in": "r²SCAN+rVV10", "starting_structure": "a measured one from the Crystallography Open Database"}, "ground_state": {"method": "r²SCAN+rVV10", "program": "our DFT code", "energy_above_hull_meV_per_atom": 134, "magnetic_order": "none"}, "notes_on_the_results": {"notes": ["What a shell has below the lowest energy that is counted, as in the 2s bands of N, O and F, is left out, so its count can be short. That limit may run through a band here, so the marks and centres of N 2p may depend on it.", "The remaining notes are on the crystal's structure and ground state.", "Its volume ends 10% smaller than in the measured structure from which it began. The calculation leaves out thermal and zero-point expansion."]}, "run_times": {"this_property": ["Our DFT code, r²SCAN+rVV10 single point with density of states (58 atoms, 48 k-points, 384-point k-mesh for the density of states): 92 s on 16 vCPUs (AMD EPYC)."]}}